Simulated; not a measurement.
{"formula": "RbPuNbO6", "space_group": "C2", "property": "band gap", "method": {"name": "HSE06, without phonons or spin–orbit coupling", "program": "dft", "known_error": "We have no test on such magnets, and in our tests on four magnetic dioxides of actinides HSE06 missed the measured gap by 0.3 eV on average."}, "notes": ["HSE06's band edges were sought on its k-mesh, at points where the ground state's bands lie at or near their edges, and where its own levels pointed to a narrower gap. So a place that symmetry doesn't fix is usually taken from those bands, and is only rough.", "Spin–orbit coupling, which is left out, splits a partly filled f shell, and may change this gap markedly.", "Coordinates of k are in the reciprocal axes of the conventional cell.", "The remaining notes are on the crystal's structure and ground state.", "A partly filled 5f shell has several states in r²SCAN, and a calculation can end in one that is up to 0.1 eV per atom above the lowest, with another gap and another ranking of the magnetic orders.", "r²SCAN puts the filled 5f levels of plutonium too high and the empty ones too low, so the real gap may be much wider than r²SCAN's, as it was by 1.5 to 2 eV in our tests of three dioxides.", "r²SCAN can choose the wrong magnetic order, or give one to a crystal that really has none."], "caution": "The crystal's structure or ground state is in some doubt; see the notes after the results.", "structure": {"cell": {"a": 5.298, "b": 10.488, "c": 6.115, "beta": 93.98}, "sites": [["Rb", "2a", 0, 0, 0], ["Pu", "2b", 0, 0.6854, 0.5], ["Nb", "2b", 0, 0.3797, 0.5], ["O", "4c", 0.1301, 0.504, 0.3284], ["O", "4c", 0.2129, 0.8195, 0.3201], ["O", "4c", 0.2158, 0.1958, 0.3152]], "relaxed_in": "r²SCAN", "starting_structure": "a calculated one from the Alexandria database"}, "values": {"band_gap_eV": 3.26, "gap_type": "direct", "valence_top_at": "near k = (0.6, 0, −0.27)", "conduction_bottom_at": "near k = (0.6, 0, −0.27)", "least_direct_gap_eV": 3.26, "band_gap_with_spin_orbit_eV": null}, "ground_state": {"method": "r²SCAN", "program": "dft", "energy_above_hull_meV_per_atom": 69, "band_gap_eV": 1.32, "band_gap_with_spin_orbit_eV": 1.23, "magnetic_order": "ferromagnetic", "kind_of_order_is_decided_in_this_method": false}, "notes_on_the_results": {"notes": ["Both edges belong to the majority spin.", "HSE06 with spin–orbit coupling isn't set up here for magnets. The change that the coupling makes in r²SCAN would leave a gap of 3.17 eV, but what it does to this partly filled shell there needn't hold in HSE06.", "The remaining notes are on the crystal's structure and ground state.", "The ground state's moments on plutonium are the spins alone, without the orbital moments that spin–orbit coupling brings. The real moments on plutonium, and their order, may be quite different, or they may vanish.", "The magnetic order is undecided, since the lowest states are too close to rank with confidence."]}, "run_times": {"this_property": ["HSE06 single point with band energies, 2 runs (9 atoms, 45 k-points, bands at 13 k-points, spin-polarised): 2.2 to 3.1 min each on 16 vCPUs.", "PBEsol+U single point, 2 runs (9 atoms, 3×3×3 k-mesh, spin-polarised): 16 to 18 s each on 4 vCPUs (Intel Xeon).", "PBEsol+U search for the lowest filling of the orbitals (9 atoms, 3×3×3 k-mesh, spin-polarised, light settings): 53 s on 4 vCPUs (Intel Xeon).", "Together these used 91 vCPU-minutes."]}}